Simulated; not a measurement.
{"material": "amorphous Hf₅₂Si₂₆La₂₂ oxide", "nominal_atomic_percent": {"Hf": 17.99, "La": 7.61, "O": 65.4, "Si": 9.0}, "how_its_cells_were_made": "The learned potential PET-MAD-S 1.6 cooled 6 melts of about 100 atoms (starting temperature 4300 to 4500 K) at 94 to 98 K/ps, with its pressure corrected to DFT's, to 45% of their starting temperature, and then to 300 K in a few ps. VASP, in r²SCAN+rVV10 without spin, then relaxed each glass's atoms and volume at 0 K. Springs kept the hot anions from pairing. So fast a quench leaves more disorder than a real glass has, and the composition may really crystallise or unmix.", "cell": "Number 5 of 6. One cell's values scatter about the glass's.", "atoms_in_the_cell": {"Hf": 18, "La": 8, "O": 66, "Si": 9}, "structure": {"method": "A learned potential's quench, last relaxed in r²SCAN+rVV10 by our DFT code.", "cubic_cell_side_angstrom": 11.064, "positions_angstrom": {"Hf": [[1.51, 5.43, 10.98], [6.84, 4.57, 7.67], [3.9, 10.33, 10.31], [5.48, 2.64, 4.82], [8.27, 7.48, 4.95], [9.15, 5.24, 10.18], [7.42, 10.77, 6.3], [9.98, 8.73, 10.74], [7.96, 4.66, 2.64], [0.38, 3.09, 2.14], [1.89, 0.8, 5.04], [5.05, 5.8, 5.0], [4.16, 4.17, 2.15], [0.84, 2.86, 8.26], [3.73, 5.15, 8.34], [2.05, 4.19, 5.41], [9.87, 5.15, 6.99], [6.07, 3.12, 10.56]], "La": [[7.01, 7.91, 8.67], [4.08, 1.48, 7.68], [10.91, 6.5, 3.27], [10.76, 9.57, 6.44], [3.38, 8.55, 6.83], [9.71, 10.53, 2.85], [9.62, 2.27, 4.97], [6.5, 9.08, 1.56]], "O": [[9.17, 0.5, 7.31], [5.2, 2.14, 2.83], [0.21, 7.1, 10.12], [4.77, 10.07, 3.53], [4.11, 10.15, 8.37], [5.48, 4.11, 6.18], [2.62, 8.91, 10.84], [10.7, 1.56, 9.17], [4.25, 6.23, 1.91], [2.68, 3.67, 7.38], [10.55, 4.41, 8.87], [5.61, 4.78, 0.55], [1.18, 2.83, 4.11], [4.05, 2.79, 0.47], [6.24, 1.41, 6.22], [10.88, 4.59, 0.53], [9.55, 6.0, 5.26], [5.09, 3.63, 8.76], [8.45, 0.15, 4.73], [8.32, 8.83, 6.53], [8.31, 5.91, 8.18], [10.18, 1.66, 2.56], [3.54, 5.96, 6.45], [1.54, 6.92, 1.31], [5.53, 6.17, 8.27], [2.55, 0.48, 3.18], [6.0, 4.73, 3.46], [8.69, 7.28, 10.26], [7.49, 2.57, 3.71], [6.88, 8.69, 3.93], [6.09, 9.97, 10.49], [3.61, 5.82, 10.41], [1.84, 5.96, 8.72], [8.27, 5.05, 0.8], [4.26, 10.71, 1.2], [4.49, 7.74, 4.67], [8.27, 0.73, 9.93], [1.45, 1.88, 0.92], [1.43, 8.59, 8.11], [7.61, 3.89, 9.52], [2.03, 3.48, 9.95], [5.71, 1.25, 9.7], [9.89, 4.23, 3.14], [7.14, 2.63, 1.14], [10.7, 6.99, 7.48], [3.71, 1.84, 5.39], [5.69, 7.46, 10.97], [0.3, 9.15, 1.14], [2.14, 9.98, 5.67], [10.01, 9.99, 9.2], [8.37, 3.78, 6.61], [2.92, 1.01, 9.96], [8.29, 6.56, 3.06], [11.03, 0.31, 4.9], [6.76, 6.41, 5.85], [1.27, 5.8, 4.8], [6.97, 10.36, 8.26], [8.7, 9.36, 0.98], [2.19, 4.36, 1.66], [2.61, 9.04, 2.43], [5.6, 9.67, 6.02], [3.72, 4.24, 4.17], [0.18, 3.7, 6.47], [7.19, 0.22, 2.25], [1.6, 1.36, 7.08], [10.05, 8.51, 4.33]], "Si": [[6.81, 0.08, 9.63], [6.78, 1.74, 2.43], [5.44, 9.04, 4.56], [0.79, 7.19, 8.57], [2.61, 2.27, 10.96], [3.48, 10.42, 2.59], [1.81, 8.51, 1.13], [9.55, 0.49, 8.9], [4.82, 6.22, 0.39]]}}, "density": {"method": "The volume that VASP's r²SCAN+rVV10 gave after the learned potential's quench.", "known_error": "It was 4% from the measured density (root mean square) in 45 oxide glasses and dense films.", "g_per_cm3": 6.91}, "thermal_conductivity": {"method": "Calculated by the harmonic theory of Allen and Feldman, in r²SCAN+rVV10 without spin, by our plane-wave PAW DFT code. That relaxed the cell's atoms again at its volume, to 0.003 eV/Å, and found its force constants by perturbation theory, at 500 eV and Γ. They were interpolated to 4×4×4 wavevectors, with the long-ranged forces of the Born charges. A mode's diffusivity sums its couplings to the others by the heat flux, and we gave that sum's delta function a Gaussian's standard deviation of 1.1 meV, which is four spacings of the lower half of the modes. The modes have Bose–Einstein statistics, and the structure is frozen at every temperature. Anharmonicity, the long free paths of sound waves, any electrons' heat and a film's interfaces are left out.", "known_error": "It usually reads low, and it failed its check on films. For about 55 bulk oxide glasses at room temperature, it gave a median 0.8 of the measured value, and 0.65 to 1.1 for eight in ten. About a quarter of those were measured as diffusivities, which we multiplied by our own heat capacities. For 19 oxide and nitride films the median was 0.8 too, but that range was 0.5 to 1.6, and it predicted the changes between one laboratory's films no better than assuming none. In–Zn and In–Ga–Zn oxides read 0.45 to 0.75, and no oxide of Hf or Zr could be checked. Other temperatures are nearly unchecked, and the cold values can be much lower still, as Si₃N₄'s was at 100 K.", "at_300_k_w_per_m_k": 0.688, "along_x_y_and_z_at_300_k_w_per_m_k": [0.724, 0.645, 0.693], "by_temperature_w_per_m_k": {"100 K": 0.373, "150 K": 0.496, "200 K": 0.583, "250 K": 0.644, "300 K": 0.688, "400 K": 0.743, "500 K": 0.775, "600 K": 0.794}}, "dielectric_response": {"method": "Perturbation theory in r²SCAN+rVV10 by our DFT code, on a shifted 2×2×2 mesh, with the ions' part from the harmonic modes at Γ. One soft mode can dominate that part in a cell.", "known_error": "These weren't themselves checked against measurements. In 356 oxide cells both constants were a median 2% above those of a method in VASP, whose static constant erred by about 25% against measured oxides. That one was 1.6 to 1.8 times too high for five of nine films with much La or Zr, and only 0.4 to 0.6 of the four highest measured constants, those of Nb₂O₅, SrTa₂O₆, LaLuO₃ and a bismuth borate.", "electronic_dielectric_constant": 3.77, "static_dielectric_constant": 18.0, "mean_born_charges_e": {"Hf": 4.84, "La": 4.18, "O": -2.29, "Si": 3.41}}, "run_times": ["r²SCAN+rVV10 relaxation, perturbation theory with a field and Allen–Feldman sums in our DFT code (101 atoms): 836 s on 16 vCPUs (AMD EPYC)."]}